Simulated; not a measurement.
{"formula": "Mn5CrO8", "space_group": "C2/m", "property": "Bader charges", "method": {"name": "r²SCAN+U (U = 1.7 eV on Mn and 1 eV on Cr), with Bader's analysis of the density", "program": "our DFT code", "known_error": "In our tests on over 100 crystals, our DFT code's and VASP's mean charges of an element differed by 0.01 e in the median, and by about 0.3 e at most, in perchlorates, where our DFT code's match a calculation with all the electrons."}, "notes": ["Sites are numbered by element in the order of the structure's list, and are given only where an element's atoms differ by 0.05 e or more.", "A Bader charge is not an oxidation state: in a salt it's usually smaller, and in an alloy it also counts how the atoms share the space.", "Our own script averages the atoms' charges, and gives any maximum of the density on a bond between two like atoms of a non-metal or metalloid to those atoms.", "The remaining notes are on the crystal's structure and ground state.", "In our tests on oxides, the gap in r²SCAN with a U missed measured ones by 0.5 eV on average, and was about as often too wide as too narrow.", "r²SCAN+U can choose the wrong magnetic order, or give one to a crystal that really has none."], "caution": "The crystal's structure or ground state is in some doubt; see the notes after the results.", "values": {"mean_charges_e": {"Mn": 1.69, "Cr": 1.86, "O": -1.29}, "charges_of_unlike_sites_e": {"Mn1": 1.8, "Mn2": 1.81, "Mn3": 1.52}, "mean_basin_volumes_Å3": {"Mn": 9.5, "Cr": 7.8, "O": 12.5}}, "structure": {"cell": {"a": 10.77, "b": 5.831, "c": 5.86, "beta": 122.26}, "sites": [["Mn", "2a", 0, 0, 0], ["Mn", "4f", 0.25, 0.25, 0.5], ["Mn", "4i", 0.3718, 0, 0.1162], ["Cr", "2c", 0, 0, 0.5], ["O", "4i", 0.2238, 0, 0.6999], ["O", "4i", 0.2486, 0, 0.2841], ["O", "8j", 0.0056, 0.2236, 0.2495]], "relaxed_in": "r²SCAN+U (U = 1.7 eV on Mn and 1 eV on Cr)", "starting_structure": "a calculated one from the Materials Project"}, "ground_state": {"method": "r²SCAN+U", "program": "our DFT code", "energy_above_hull_meV_per_atom": 12, "magnetic_order": "antiferromagnetic", "kind_of_order_is_decided_in_this_method": false}, "notes_on_the_results": {"notes": ["The remaining notes are on the crystal's structure and ground state.", "The magnetic order is undecided, since the lowest states are too close to rank with confidence.", "The gap depends on the order: in r²SCAN+U and on the same k-points, another state, with a net moment of 1.0 μB per formula unit, has a gap that is 0.16 eV narrower."]}, "run_times": {"this_property": ["Our DFT code, r²SCAN+U single point with Bader charges (28 atoms, 128 k-points, spin-polarised): 2.1 min on 16 vCPUs (AMD EPYC)."]}}